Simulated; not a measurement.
{"formula": "Mg2HfTiN4", "space_group": "P2/m", "property": "Seebeck coefficient against doping and temperature", "of": {"carriers": "electrons"}, "method": {"name": "Boltzmann equation at a constant relaxation time, on r²SCAN's bands with spin–orbit coupling", "program": "The DFT code and BoltzTraP2 26.3.1", "known_error": "In our tests on 18 doped crystals with gaps under 1 eV in r²SCAN, it missed 76 measured coefficients by 24 μV/K in the median, and nine in ten by under 100."}, "notes": ["BoltzTraP2 interpolated the bands from 491 k-points that symmetry leaves distinct, and misses further points near the edges by about 2 meV.", "Each mass is that of one parabolic band with as many electrons and the same conductivity or Seebeck coefficient. Those are of the electrons alone, and count the undoped crystal's own among them.", "The values without an axis are for grains of all orientations side by side. In so low a symmetry the axes are the conductivity's principal ones, which are found anew at each doping and temperature.", "While one sign of carrier conducts, the coefficient depends on how the relaxation time changes with energy, and not on its length. The second set of values has scattering in proportion to the density of states, which in doped crystals missed measurements by more, nearly always falling short, and sometimes had the wrong sign.", "Doping only moves the Fermi level in the static crystal's bands, which is crude at 10²¹ per cm³. Phonon drag and polarons are left out, and whether the crystal can be so doped or so heated isn't calculated."], "caution": "Some of these results are doubtful; see the notes after them.", "values": {"net_doping_per_cm3": [1e+18, 1e+19, 1e+20, 1e+21], "seebeck_coefficient_microvolt_per_K": {"300 K": [-473, -282, -128, -42], "600 K": [-594, -397, -215, -81], "900 K": [-479, -461, -273, -116]}, "seebeck_coefficient_with_scattering_by_density_of_states_microvolt_per_K": {"300 K": [-385, -199, -67, -17], "600 K": [-502, -308, -137, -36], "900 K": [-446, -374, -191, -56]}, "seebeck_coefficient_by_axis_microvolt_per_K": {"best conducting": {"300 K": [-463, -272, -120, -41], "600 K": [-583, -387, -207, -81], "900 K": [-484, -455, -268, -118]}, "second": {"300 K": [-464, -274, -124, -42], "600 K": [-588, -392, -212, -82], "900 K": [-464, -459, -272, -116]}, "third": {"300 K": [-520, -324, -149, -42], "600 K": [-622, -424, -232, -80], "900 K": [-491, -475, -283, -113]}}, "conductivity_over_relaxation_time_1e18_per_ohm_m_s": {"300 K": [0.057, 0.57, 5.3, 45], "600 K": [0.052, 0.52, 5.0, 43], "900 K": [0.067, 0.48, 4.7, 41]}, "conductivity_over_relaxation_time_by_axis_1e18_per_ohm_m_s": {"best conducting": {"300 K": [0.079, 0.78, 6.8, 51], "600 K": [0.066, 0.66, 6.2, 50], "900 K": [0.081, 0.59, 5.7, 48]}, "second": {"300 K": [0.064, 0.63, 5.6, 47], "600 K": [0.055, 0.54, 5.2, 45], "900 K": [0.069, 0.5, 4.9, 43]}, "third": {"300 K": [0.029, 0.3, 3.6, 37], "600 K": [0.036, 0.36, 3.7, 35], "900 K": [0.05, 0.37, 3.7, 33]}}, "undoped_seebeck_coefficient_microvolt_per_K": {"600 K": -144, "900 K": -116}, "undoped_seebeck_coefficient_with_scattering_by_density_of_states_microvolt_per_K": {"600 K": -197, "900 K": -200}, "undoped_seebeck_coefficient_by_axis_microvolt_per_K": {"best conducting": {"600 K": -182, "900 K": -140}, "second": {"600 K": -13, "900 K": -57}, "third": {"600 K": -298, "900 K": -167}}, "undoped_conductivity_over_relaxation_time_1e18_per_ohm_m_s": {"600 K": 0.0011, "900 K": 0.043}, "undoped_conductivity_over_relaxation_time_by_axis_1e18_per_ohm_m_s": {"best conducting": {"600 K": 0.0014, "900 K": 0.051}, "second": {"600 K": 0.0013, "900 K": 0.047}, "third": {"600 K": 0.00074, "900 K": 0.031}}, "undoped_carriers_of_each_sign_per_cm3": {"600 K": 1.3e+16, "900 K": 5.3e+17}, "fermi_level_above_the_conduction_band_bottom_eV": {"300 K": [-0.07, -0.01, 0.09, 0.3], "600 K": [-0.21, -0.09, 0.05, 0.29], "900 K": [-0.36, -0.2, -0.01, 0.27]}, "conductivity_mass_in_electron_masses": {"300 K": [0.49, 0.5, 0.53, 0.63], "600 K": [0.54, 0.54, 0.56, 0.65], "900 K": [0.58, 0.58, 0.6, 0.68]}, "seebeck_mass_in_electron_masses": {"300 K": [0.85, 0.88, 1.1, 1.4], "600 K": [1.1, 1.1, 1.2, 1.4], "900 K": [1.2, 1.2, 1.3, 1.4]}, "highest_power_factor_over_relaxation_time_1e10_W_per_m_K2_s": {"300 K": 9.7, "600 K": 31, "900 K": 56}, "doping_at_that_power_factor_per_cm3": {"300 K": 3e+20, "600 K": 5e+20, "900 K": 8e+20}, "seebeck_coefficient_at_that_power_factor_microvolt_per_K": {"300 K": -83, "600 K": -114, "900 K": -129}, "with_a_coefficient_of_at_least_100_microvolt_per_K": {"highest_power_factor_over_relaxation_time_1e10_W_per_m_K2_s": {"300 K": 9.4}, "doping_at_that_power_factor_per_cm3": {"300 K": 2e+20}, "seebeck_coefficient_at_that_power_factor_microvolt_per_K": {"300 K": -101}}, "gap_of_these_bands_eV": 0.88}, "structure": {"cell": {"a": 5.363, "b": 3.103, "c": 5.36, "beta": 109.45}, "sites": [["Mg", "1a", 0, 0, 0], ["Mg", "1e", 0.5, 0.5, 0], ["Hf", "1f", 0, 0.5, 0.5], ["Ti", "1g", 0.5, 0, 0.5], ["N", "2m", 0.2532, 0, 0.7356], ["N", "2n", 0.2639, 0.5, 0.2685]], "relaxed_in": "r²SCAN", "starting_structure": "a calculated one from the Alexandria database"}, "ground_state": {"method": "r²SCAN", "program": "dft", "energy_above_hull_meV_per_atom": 30, "magnetic_order": "none"}, "notes_on_the_results": {"notes": ["The undoped crystal's own electrons and holes change the coefficient by 10 μV/K or more up to 10¹⁸ per cm³ at 900 K, and the second set's often at heavier doping and lower temperature too. Those values hang on the gap, and on giving electrons and holes the same relaxation time. r²SCAN usually makes a gap too narrow. HSE06 gives these bands a gap of 1.54 eV.", "The bands have a gap of 0.88 eV, against a gap of 0.90 eV without spin–orbit coupling.", "Within 0.3 eV of their bottom, the conduction bands have minima at Γ (one valley), at the zone-boundary point k = (0.5, 0.5, −0.5) (one valley, 0.03 eV higher) and at the zone-boundary point k = (0.5, 0.5, −0.5) (one valley, 0.12 eV higher). Here k is in the reciprocal axes of the conventional cell. Valleys with a barrier of under 15 meV between them count as one.", "The undoped values hang on the gap, and the coefficient above all on the assumption that electrons and holes have the same relaxation time. At 600 K they hold only for a perfect crystal, since a real one's defects can outnumber so few carriers. At 300 K the gap is too wide for the sums to give them.", "The highest power factor is sought among the dopings of 10¹⁷ to 10²¹ per cm³ that give the coefficient the carriers' own sign, and leave the Fermi level within 0.5 eV of the gap. At 300 K its coefficient is under 100 μV/K in size, so the carriers' own conduction of heat would leave a poor thermoelectric.", "The remaining notes are on the crystal's structure and ground state.", "At its size, the gap in r²SCAN is typically 20 to 40% too narrow, by our tests, and can be under half the real one."]}, "run_times": {"this_property": ["r²SCAN+SOC single point with band energies, 3 runs (8 atoms, 240 k-points): from 10 s (bands at 126 k-points) to 20 s (bands at 235 k-points) on 16 vCPUs, summing to 49 s.", "BoltzTraP2, band interpolation and Boltzmann transport (8 atoms, 6 bands, 491 irreducible k-points): 7 s on 4 vCPUs (Intel Xeon).", "BoltzTraP2, band interpolation and search for valleys (8 atoms, 6 bands, 491 irreducible k-points): 5 s on 4 vCPUs (Intel Xeon).", "Together these used 14 vCPU-minutes."]}}